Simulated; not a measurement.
{"formula": "Sr", "space_group": "Fm-3m", "property": "sound speeds, the Debye temperature, and rough estimates of the thermal conductivity", "method": {"name": "Christoffel's equation for sound, starting from the crystal as relaxed in PBE", "program": "dft", "run_in": "PBE", "by_quantity": ["Debye temperature, longitudinal speed of sound, transverse speed of sound: PBE, from the elastic constants"], "in_general": "The elastic constants, from strained cells in the ground state's own method, give the speeds and the Debye temperature. Cahill's model gives the conductivity of a glass, and Slack's formula a rough one for the crystal, with no scattering calculated and the anharmonicity guessed from Poisson's ratio. In our test on 51 measured crystals, with r²SCAN's elastic constants, Slack's was typically off by a factor of 2.6, either way. The ground state's own program gives the stresses. Our own scripts fit the elastic constants to them, and apply the published formulas."}, "structure": {"cell": {"a": 6.027}, "sites": [["Sr", "4a", 0, 0, 0]], "relaxed_in": "PBE", "starting_structure": "a measured one from the Crystallography Open Database"}, "values": {"longitudinal_sound_speed_of_a_polycrystal_in_km/s": 2.73, "shear_sound_speed_of_a_polycrystal_in_km/s": 1.56, "Debye_mean_of_the_sound_speeds_in_km/s": 1.63, "highest_sound_speed_in_any_direction_in_km/s": 3.24, "lowest_sound_speed_in_any_direction_in_km/s": 0.92, "acoustic_impedance_of_a_polycrystal_in_MRayl": 7.2, "Debye_temperature_from_the_elastic_constants_in_K": 128, "least_lattice_thermal_conductivity_at_300_K_by_Cahill's_model_in_W/(m_K)": 0.22, "lattice_thermal_conductivity_at_300_K_by_Slack's_formula_in_W/(m_K)": null}, "notes_on_the_results": {"notes": ["Sound, from the elastic constants by the DFT code's PBE: in a polycrystal 2.73 km/s lengthwise and 1.56 in shear, from a bulk modulus of 11.1 GPa, a shear modulus of 6.5 GPa and a density of 2.66 g/cm³. Its acoustic impedance is 7.2 MRayl.", "The three waves' speeds in km/s are 2.31, 2.18 and 2.18 along a. Over all directions they range from 0.92 to 3.24.", "Debye temperature: 128 K, from a mean speed of 1.63 km/s, which is over the single crystal's directions and weights the slowest waves most.", "Cahill's model gives 0.22 W/(m K) at 300 K for the conductivity that its lattice would have as a glass, which is roughly the least that it could have.", "In PBE it is a metal, whose electrons carry and scatter heat, so Slack's estimate is left out."]}, "run_times": {"this_calculation": ["PBE relaxation in a fixed cell for the elastic constants, 2 runs (1 atom, 19×19×19 k-mesh, 1 step): 13 to 14 s each on 4 vCPUs (Intel Xeon)."]}}